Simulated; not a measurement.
{"formula": "NaBiF6", "space_group": "R-3", "property": "refractive index and optical absorption", "method": {"name": "r²SCAN by independent particles, moved to HSE06's gap, without excitons, local fields, phonons or spin–orbit coupling", "program": "dft", "known_error": "In our tests on 54 crystals with direct gaps over 1.2 eV, it missed the refractive index measured below the gap by 3% on average, while Abbe numbers were about a quarter too high, and absorption near the edge was often only half the measured."}, "notes": ["If p, d or f levels of Bi form a band edge, spin–orbit coupling mixes them, which can brighten a weak or forbidden transition, though not one that parity forbids.", "The onsets rest on HSE06's gap, which is too narrow in such halides, and leave out excitons, which lower a real edge and so take back part of that error. In our tests on five, that gap lay from 1.5 eV under the measured edge of absorption to 0.3 above it.", "The remaining notes are on the crystal's structure and ground state.", "The gap of a halide in r²SCAN is typically 25 to 35% too narrow, by our tests."], "values": {"refractive_index_at_long_wavelengths": 1.48, "electronic_permittivity": 2.19, "refractive_index_at_589_nm": 1.5, "refractive_index_at_589_nm_by_polarisation": {"across c": 1.49, "along c": 1.5}, "birefringence_at_long_wavelengths": 0.002, "birefringence_at_589_nm": 0.002, "abbe_number": 42, "onset_of_direct_absorption_at_1_per_μm_eV": 5.57, "onset_above_band_gap_eV": 0.2, "onset_of_direct_absorption_at_10_per_μm_eV": 5.78, "direct_absorption_at_589_nm_per_μm": 0, "efficiency_of_an_ideal_solar_cell_0.5_μm_thick_by_direct_absorption_percent": 0.0}, "structure": {"cell": {"a": 5.311, "c": 15.367}, "sites": [["Na", "3a", 0, 0, 0], ["Bi", "3b", 0, 0, 0.5], ["F", "18f", 0.0118, 0.3121, 0.5761]], "relaxed_in": "r²SCAN", "starting_structure": "a calculated one from the Materials Project"}, "ground_state": {"method": "r²SCAN", "program": "dft", "energy_above_hull_meV_per_atom": 0, "magnetic_order": "none"}, "notes_on_the_results": {"notes": ["Every transition is moved up by 1.45 eV, which makes the least direct gap 5.39 eV, as in HSE06. That is also its band gap, to within 0.02 eV.", "The transition across r²SCAN's least direct gap, at Γ, is forbidden or nearly so: its Kane energy 2|p|²/m is under 0.01 eV. The first transition at that point whose mean Kane energy is 1 eV or more lies 2.80 eV higher.", "The polarisations' onsets lie close together: their spread, from where one reaches 1 per μm to where all do, is 0.06 eV.", "Up to 12 eV, the mean ε₂, smoothed, has peaks of 1.9 at 6.3 eV and 9.0 at 8.7 eV."]}, "run_times": {"this_property": ["HSE06 single point with band energies (8 atoms, 50 k-points, bands at 4 k-points): 10 s on 16 vCPUs (AMD EPYC).", "r²SCAN single point with independent-particle optics, 2 runs (8 atoms, 162 k-points): 6 s (1 k-point for the optics, 16 empty bands) and 5.8 min (27 empty bands) on 4 vCPUs.", "Together these used 26 vCPU-minutes."]}}